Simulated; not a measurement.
{"formula": "Hf6PtAs2", "space_group": "P-62m", "property": "plasma frequency and Fermi velocity", "method": {"name": "r²SCAN", "program": "The DFT code and BoltzTraP2 26.3.1", "known_error": "In our tests on 28 metals, its plasma frequencies missed the measured ones by 13% in the median and were mostly too high, most of all in the magnets Fe and FeSn, at 1.7 and 2.6 times the measured."}, "notes": ["BoltzTraP2 interpolated the bands from 120 irreducible k-points. The sums over the Fermi surface are at 300 K, without spin–orbit coupling. The plasma frequency is Drude's, unscreened. All electrons are taken to have one mean free path λ, which isn't calculated. Correlations that make electrons heavier are left out."], "values": {"plasma_frequency_eV": 3.58, "rms_fermi_velocity_1e5_m_per_s": 4.22, "resistivity_times_mean_free_path_1e-16_ohm_m2": 16.4, "lowest_plasma_frequency_eV": 2.03, "highest_plasma_frequency_eV": 5.49, "resistivity_times_mean_free_path_along_best_axis_1e-16_ohm_m2": 6.99, "resistivity_times_mean_free_path_along_worst_axis_1e-16_ohm_m2": 50.9}, "structure": {"cell": {"a": 7.495, "c": 3.598}, "sites": [["Hf", "3f", 0.4101, 0, 0], ["Hf", "3g", 0.7408, 0, 0.5], ["Pt", "1a", 0, 0, 0], ["As", "2d", "1/3", "2/3", 0.5]], "relaxed_in": "r²SCAN", "starting_structure": "a calculated one from the Alexandria database"}, "ground_state": {"method": "r²SCAN", "program": "dft", "energy_above_hull_meV_per_atom": 40, "magnetic_order": "none"}, "notes_on_the_results": {"notes": ["The plasma frequency is 2.03 eV in the ab plane and 5.49 along c, with a root mean square of 3.58. On their own k-mesh, these sums have 0.53 states per eV and atom at the Fermi level.", "The resistivity times λ is 50.9 × 10⁻¹⁶ Ω m² in the ab plane and 6.99 along c, with a harmonic mean of 16.4."]}, "run_times": {"this_property": ["r²SCAN single point with band energies, 2 runs (9 atoms, 297 k-points): 50 s (bands at 56 k-points) and 73 s (bands at 120 k-points) on 4 vCPUs (Intel Xeon).", "r²SCAN single point with band energies (9 atoms, 297 k-points, bands at 320 k-points): 26 s on 16 vCPUs (AMD EPYC).", "BoltzTraP2, band interpolation and Boltzmann transport, 2 runs (9 atoms, 5 bands): 3 s (56 irreducible k-points) and 4 s (120 irreducible k-points) on 4 vCPUs (AMD EPYC).", "Together these used 16 vCPU-minutes."]}}